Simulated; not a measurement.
{"formula": "Mg2ZnNpO6", "space_group": "R3", "property": "relaxed structure and formation energy", "method": {"name": "r²SCAN", "program": "dft", "known_error": "On compounds of Pa to Cm in our tests, with or without rVV10, it missed over 50 measured formation enthalpies by 0.07 to 0.08 eV per atom and 147 volumes by 2.2% on average."}, "notes": ["A learned potential took the relaxation's first steps, and DFT finished it. No distortion of lower symmetry was looked for, except any that an order of spins or orbitals brings, so the crystal may be unstable against one.", "The values with spin–orbit coupling rest on a further run, with no atom moved and the spins started along c. All the others leave it out. With Pa to Cm we haven't tested the coupling's effect on the formation energy against measurement, and it can differ much between functionals and between programs.", "The hull is built from a list of measured and predicted phases of these elements, in the same method. Most of those were relaxed by a learned potential and then loosely by DFT, which in a few left the potential's cell as it was.", "In our tests the cohesive energies of Th to Cm missed by up to 1 eV per atom.", "A label such as Mg1 counts that element's sites, in the structure's order.", "The formation energy is relative to hcp Mg, hcp Zn, α-Np and O₂ molecules.", "Our list of phases has no other structure of this formula, so none was compared.", "A partly filled 5f shell has several states in r²SCAN, and a calculation can end in one that is up to 0.1 eV per atom above the lowest, with another gap and another ranking of the magnetic orders.", "The moments on neptunium are the spins alone, without the orbital moment, which opposes the spin and is usually as large or larger. The real moments on neptunium, and their order, may be quite different, or they may vanish.", "Neptunium has no stable isotope, so this crystal is radioactive.", "With spin–orbit coupling a gap in r²SCAN is usually too narrow, so it needn't be nearer the real one than the gap without.", "r²SCAN can choose the wrong magnetic order, or give one to a crystal that really has none."], "caution": "Some of these results are doubtful; see the notes after them.", "values": {"formation_energy_eV_per_atom": -2.695, "energy_above_hull_meV_per_atom": 47, "cohesive_energy_eV_per_atom": 5.32, "band_gap_eV": 1.98, "gap_is_direct": false, "least_direct_gap_eV": 2.01, "density_g_per_cm3": 6.5, "volume_Å3_per_atom": 11.41, "magnetic_order": "ferromagnetic", "kind_of_order_is_decided_in_this_method": false, "net_moment_μB_per_formula_unit": 1.0, "formation_energy_with_spin_orbit_eV_per_atom": -2.725, "band_gap_with_spin_orbit_eV": 1.82, "dimensions_of_bonding": 3, "is_polar": true, "nearest_neighbours_Å": {"Mg–O": 2.03, "Zn–O": 2.05, "Np–O": 2.06}, "neighbours": {"Mg1": "6 O (3 at 2.06 and 3 at 2.16 Å) [MgO₆ octahedron, angles 81 to 103°]", "Mg2": "6 O (3 at 2.03 and 3 at 2.25 Å) [MgO₆ octahedron, uneven bonds, angles 75 to 105°]", "Zn": "6 O (3 at 2.05 and 3 at 2.21 Å) [ZnO₆ octahedron, angles 78 to 102°]", "Np": "6 O (3 at 2.06 and 3 at 2.08 Å) [NpO₆ octahedron, angles 83 to 99°]", "O1": "2 Mg at 2.03 and 2.16 Å, 1 Np at 2.06 Å and 1 Zn at 2.21 Å", "O2": "1 Zn at 2.05 Å, 2 Mg at 2.06 and 2.25 Å and 1 Np at 2.08 Å"}, "shortest_distances_of_other_pairs_Å": {"Mg–Np": 2.93, "Mg–Zn": 2.95, "Zn–Np": 3.78, "Mg–Mg": 3.79}, "lowest_mixture_of_other_formulas": [{"formula": "MgNpO4", "space_group": "Cmmm", "share_of_atoms": 0.6, "formation_energy_eV_per_atom": -3.034, "structure_is_by_analogy": true}, {"formula": "MgO", "space_group": "Fm-3m", "share_of_atoms": 0.2, "formation_energy_eV_per_atom": -2.973, "structure_is_from": "the Materials Project"}, {"formula": "ZnO", "space_group": "P6_3mc", "share_of_atoms": 0.2, "formation_energy_eV_per_atom": -1.636, "structure_is_from": "the Materials Project"}], "energy_above_that_mixture_meV_per_atom": 47}, "structure": {"cell": {"a": 5.275, "c": 14.21}, "sites": [["Mg", "3a", 0, 0, 0], ["Mg", "3a", 0, 0, 0.4919], ["Zn", "3a", 0, 0, 0.2076], ["Np", "3a", 0, 0, 0.6983], ["O", "9b", 0.03, 0.3574, 0.7677], ["O", "9b", 0.033, 0.6672, 0.2704]], "relaxed_in": "r²SCAN", "before_relaxation": {"source": "a calculated one from the Alexandria database", "space_group": "R3", "cell": {"a": 5.333, "c": 14.392}, "sites": [["Mg", "3a", 0, 0, 0], ["Mg", "3a", 0, 0, 0.4911], ["Zn", "3a", 0, 0, 0.2077], ["Np", "3a", 0, 0, 0.6975], ["O", "9b", 0.0293, 0.3548, 0.7671], ["O", "9b", 0.0338, 0.6671, 0.2706]]}}, "notes_on_the_results": {"notes": ["Through its 6 O, Mg1 shares a face with 1 Zn, edges with 3 Np, and corners with 6 Mg (Mg–O–Mg 129 to 132°) and 3 Zn. Through its 6 O, Mg2 shares a face with 1 Np, edges with 3 Zn, and corners with 6 Mg (Mg–O–Mg 129 to 132°) and 3 Np. Through its 6 O, Zn shares a face with 1 Mg, edges with 3 Mg, and corners with 3 Mg and 6 Np. Through its 6 O, Np shares a face with 1 Mg, edges with 3 Mg, and corners with 3 Mg and 6 Zn.", "The magnetic order is undecided, since the lowest states are too close to rank with confidence.", "The gap depends on the order: in r²SCAN and on the same k-points, another state, with opposed spins and no net moment, has a gap that is 0.07 eV wider.", "The band gap is indirect, from a point near k = (0.34, 0.38, 0.12) to the zone-boundary point k = (0, 0, 1.5). Both edges of the gap belong to the majority spin. The least direct gap within one spin lies at the zone-boundary point k = (0, 0, 1.5). r²SCAN puts the filled 5f levels of neptunium too high and the empty ones too low, so the real gap may be much wider than r²SCAN's, as it was by 1.5 to 2 eV in our tests of three dioxides. Here k is in the reciprocal axes of the conventional cell."]}, "run_times": {"relaxation_and_ground_state": ["The learned potential PET-OMat, first guess at the structure, which DFT may not use (10 atoms): 10 s on 4 vCPUs (AMD EPYC).", "r²SCAN single point, 7 runs: from 8 s (10 atoms, 98 k-points, light settings) to 69 s (10 atoms, 7×7×7 k-mesh, spin-polarised) on 4 vCPUs (Intel Xeon), summing to 3.3 min.", "r²SCAN single point, 8 runs (spin-polarised): from 16 s (10 atoms, 98 k-points) to 41 s (20 atoms, 196 k-points) on 16 vCPUs (Intel Xeon), summing to 3.7 min.", "r²SCAN relaxation (10 atoms, 98 k-points, spin-polarised, 7 steps): 47 s on 16 vCPUs (Intel Xeon).", "r²SCAN single point with band energies, 3 runs (10 atoms, 392 k-points, spin-polarised): from 21 s (bands at 13 k-points) to 29 s (bands at 92 k-points) on 16 vCPUs (Intel Xeon), summing to 75 s.", "r²SCAN single point with band energies (10 atoms, 4×4×4 k-mesh, bands at 14 k-points, spin-polarised): 32 s on 4 vCPUs (Intel Xeon).", "r²SCAN+SOC single point with band energies (10 atoms, 4×4×4 k-mesh, bands at 14 k-points): 1.9 min on 4 vCPUs (Intel Xeon).", "r²SCAN+SOC single point with band energies (10 atoms, 4×4×4 k-mesh, with a search for the band edges over many further k-points): 1.7 min on 16 vCPUs (Intel Xeon).", "Together these used 2.4 vCPU-hours."]}}